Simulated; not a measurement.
{"formula": "Cu5ZnAl2", "space_group": "P4/mmm", "property": "relaxed structure and formation energy", "method": {"name": "r²SCAN", "program": "dft", "known_error": "On alloys and other crystals with few anions or none in our tests, it missed measured formation enthalpies by 0.05 eV per atom and volumes by 1.5% on average. Its competing phases and elements may have used any of our builds. Put on one zero, their energies agreed within 0.13 meV per atom in nine of ten, but about one magnetic run in fifty ended in another state."}, "notes": ["A learned potential took the relaxation's first steps, and DFT finished it. No distortion of lower symmetry was looked for, except any that an order of spins or orbitals brings, so the crystal may be unstable against one.", "The hull is built from a list of measured and predicted phases of these elements, in the same method. Most of those were relaxed by a learned potential and then loosely by DFT, which in a few left the potential's cell as it was.", "In our tests the cohesive energies of 22 transition metals missed by 0.4 eV per atom on average, and a compound carries its elements' errors in proportion.", "The states at the Fermi level are averaged over about 0.1 eV.", "A label such as Cu1 counts that element's sites, in the structure's order.", "The formation energy is relative to fcc Cu, hcp Zn and fcc Al."], "values": {"formation_energy_eV_per_atom": -0.184, "energy_above_hull_meV_per_atom": 26, "cohesive_energy_eV_per_atom": 3.7, "band_gap_eV": 0.0, "states_at_fermi_level_per_eV_per_atom": 0.23, "unenhanced_sommerfeld_coefficient_mJ_per_K2_per_mol_of_atoms": 0.54, "density_g_per_cm3": 7.34, "volume_Å3_per_atom": 12.36, "magnetic_order": "none", "dimensions_of_bonding": 3, "is_polar": false, "nearest_neighbours_Å": {"Cu–Al": 2.51, "Cu–Cu": 2.51, "Cu–Zn": 2.53}, "neighbours": {"Cu1": "8 Cu at 2.51 Å and 6 Al (2 at 2.89 and 4 at 2.92 Å)", "Cu2": "8 Cu (2 at 2.51, 1 at 2.86 and 5 at 2.92 Å), 4 Al (2 at 2.51 and 2 at 2.53 Å) and 2 Zn at 2.53 Å", "Zn": "8 Cu at 2.53 Å and 6 Al (2 at 2.89 and 4 at 2.92 Å)", "Al1": "10 Cu (8 at 2.53 and 2 at 2.89 Å) and 4 Zn at 2.92 Å", "Al2": "12 Cu (8 at 2.51 and 4 at 2.92 Å) and 2 Zn at 2.89 Å"}, "lowest_mixture_of_other_formulas": [{"formula": "Cu9Al4", "space_group": "P-43m", "share_of_atoms": 0.772, "formation_energy_eV_per_atom": -0.23, "structure_is_from": "the Materials Project"}, {"formula": "Cu5Zn8", "space_group": "I-43m", "share_of_atoms": 0.203, "formation_energy_eV_per_atom": -0.126, "structure_is_from": "the Materials Project"}, {"formula": "CuAl", "space_group": "C2/m", "share_of_atoms": 0.025, "formation_energy_eV_per_atom": -0.238, "structure_is_from": "the Materials Project"}], "energy_above_that_mixture_meV_per_atom": 26}, "structure": {"cell": {"a": 4.133, "c": 5.787}, "sites": [["Cu", "1a", 0, 0, 0], ["Cu", "4i", 0, 0.5, 0.2473], ["Zn", "1d", 0.5, 0.5, 0.5], ["Al", "1b", 0, 0, 0.5], ["Al", "1c", 0.5, 0.5, 0]], "relaxed_in": "r²SCAN", "before_relaxation": {"source": "a calculated one from the Open Quantum Materials Database", "space_group": "P4/mmm", "cell": {"a": 4.149, "c": 5.859}, "sites": [["Cu", "1a", 0, 0, 0], ["Cu", "4i", 0, 0.5, 0.2478], ["Zn", "1d", 0.5, 0.5, 0.5], ["Al", "1b", 0, 0, 0.5], ["Al", "1c", 0.5, 0.5, 0]]}}, "notes_on_the_results": {"notes": ["Another structure of this formula, one from OQMD in space group I4_1/amd, is level with the crystal, and has nearly the same volume.", "No lower state came from starting with parallel spins."]}, "run_times": {"relaxation_and_ground_state": ["The learned potential PET-MAD, first guess at the structure, which DFT may not use (8 atoms): 17 s on 4 vCPUs (AMD EPYC).", "r²SCAN single point, 5 runs (8 atoms): from 8 s (288 k-points, light settings) to 15 s (864 k-points) on 4 vCPUs (AMD EPYC), summing to 53 s.", "r²SCAN relaxation, 2 runs (8 atoms): 20 s (384 k-points, 8 steps) and 21 s (392 k-points, 9 steps) on 4 vCPUs (AMD EPYC).", "r²SCAN relaxation (8 atoms, 864 k-points, 6 steps): 10 s on 16 vCPUs (AMD EPYC).", "r²SCAN single point with band energies (8 atoms, 490 k-points, bands at 207 k-points): 14 s on 4 vCPUs (AMD EPYC).", "Together these used 11 vCPU-minutes."]}}